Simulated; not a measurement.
{"material": "amorphous SiO₂/largely crystalline HfO₂ with an oxide layer of 75% Nb and 25% Th", "family": "dipole layers between amorphous silica and largely crystalline hafnia", "design": {"dopant": "Nb", "codopant": "Th", "share": 25}, "added_cations_1e14_per_cm2": {"Nb": 5.44, "Th": 1.81}, "method": "Learned potentials made this structure. NEP89 quenched the two films, and PET-MAD relaxed them, and then, with every mass set to 25 u, melted the middle of the stack at 5000 K, held it at 3200 K for 4.5 ps, cooled it to 1400 K in 9 ps and then to 100 K, and relaxed it. r²SCAN at 500 eV (PAW, Γ point, dipole correction) then relaxed it for up to 12 steps, towards 0.12 eV/Å. Atoms tagged 0 stayed where the potentials put them, and those tagged 2 moved as one body. The undoped stacks' and crystalline oxides' values were calculated beforehand in the DFT code, with the same PAW files. A threshold shift is the vacuum step of a blank, which is the same stack with a layer of HfO₂, less this stack's.", "check_against_measurements": "This method missed its check: for six elements, differences between mean shifts were 0.32 V off, where 0.25 was allowed and predicting no change gives 0.44. That supports a large change's direction, and not its size. The other quantities are unchecked. No measured shift was compared for Nb. No measured shift was compared for Th.", "limits": "There is no silicon channel, gate metal or fixed charge, and the layer was put at the interface by hand. The potentials have no explicit long-range electrostatics. PET-MAD's energies favour large dipoles more than r²SCAN's do, so it probably exaggerates differences between layers. The slab's free faces can set its gap. The melt's height is fixed by an assumed volume for each oxide, which the added thickness mostly repeats.", "note": "This is one small glass. Its step scatters from glass to glass by 0.6 to 1.2 V, depending on the layer, so only the mean of many is a prediction. A state's shares are as the DFT code divides it among the atoms, and another division would give other shares.", "zero_of_the_shifts": "The blank only adds HfO₂ to HfO₂, which should shift nothing, yet its vacuum step lies 0.26 ± 0.05 V from that of the stack with no layer, for an unknown cause. So the zero of these shifts is unsure by about that much, and those from the blank were mostly more negative than the measured ones. This layer's mean shift is negative from the blank and positive from the stack with no layer, so the calculation doesn't show which way it moves a threshold.", "threshold_shift_of_all_cells_V": {"mean": -0.131, "standard_error": 0.058, "cells": 126, "mean_from_the_stack_with_no_layer": 0.15}, "r2SCAN": {"vacuum_step_hafnia_less_silica_eV": -1.152, "slab_gap_eV": 3.592, "highest_filled_state_shares": {"Si": 0.0, "O": 0.95, "Hf": 0.04, "Nb": 0.01, "Th": 0.0}, "lowest_empty_state_shares": {"Si": 0.0, "O": 0.32, "Hf": 0.03, "Nb": 0.63, "Th": 0.01}, "threshold_shift_V": -0.388, "largest_force_left_eV_per_angstrom": 0.094, "dopants": {"Nb": {"effective_coordination_number": 4.65, "oxygen_bond_angstrom": 1.904, "share_of_its_oxygens_on_Si": 0.27, "share_of_its_oxygens_on_Hf": 0.5}, "Th": {"effective_coordination_number": 5.77, "oxygen_bond_angstrom": 2.349, "share_of_its_oxygens_on_Si": 0.25, "share_of_its_oxygens_on_Hf": 0.5}}, "Si_O_Si_bridges": 41, "oxygens_on_one_Si": 14, "O_O_bonds": 0}, "structure_from_the_learned_potentials": {"cell_angstrom": [10.5, 10.5, 30.0], "elements": "Si O Si O O O O Si Si Si O Si Si O O O O O Si O O O Si Si O O Si O O Si Si O Si O O O O O Si O O Si O O O O O Si Si O O O O Si Si O O O O O O Si Si O O O O Si O Si O O O Hf Hf O Hf Hf O Hf Hf O O O O O O O O O Hf Hf Hf O O O O O O O Hf Hf Hf Hf O O O O Hf O O O Hf O O Hf O O O O O Hf O O O O O Hf O O O O Hf O Hf Hf Hf Hf O O O O O Hf O Nb O Th Nb Nb O O Nb O O O O O O O Nb O Th O O Nb O O O O O", "tags": "111110010000110110011101010101100001001110000101001011000001110010111011222111211211211111222111121211121212111112122212112122121112111112111221111111111111111111111111111", "positions_angstrom": [[6.473, 6.716, 9.729], [0.196, 7.651, 12.961], [0.298, 5.325, 9.737], [0.757, 10.29, 12.087], [7.26, 0.26, 9.876], [4.228, 0.771, 6.027], [3.615, 0.023, 8.382], [1.496, 7.084, 12.169], [8.544, 1.323, 6.143], [1.654, 8.799, 6.647], [7.317, 7.693, 6.124], [6.32, 3.353, 6.179], [7.979, 4.372, 10.899], [7.322, 3.182, 10.005], [10.498, 6.438, 8.568], [6.996, 5.68, 10.851], [0.088, 4.67, 14.225], [3.289, 8.769, 6.478], [4.272, 9.977, 6.997], [6.889, 8.187, 10.159], [8.579, 9.108, 16.768], [8.858, 2.509, 14.775], [1.027, 1.058, 5.858], [5.904, 2.883, 9.284], [3.034, 5.487, 8.044], [5.073, 1.878, 10.332], [7.544, 6.204, 6.767], [2.459, 6.209, 13.153], [8.376, 9.32, 8.007], [4.862, 0.939, 11.673], [5.293, 1.456, 14.648], [3.107, 3.1, 7.153], [0.102, 6.146, 6.989], [7.594, 2.522, 5.594], [7.888, 10.376, 5.727], [2.365, 9.61, 14.0], [9.104, 5.886, 6.46], [1.35, 9.315, 8.189], [2.292, 9.81, 12.408], [9.781, 0.193, 9.925], [9.413, 4.714, 10.254], [2.081, 4.222, 7.688], [1.308, 1.248, 7.464], [0.946, 4.78, 6.681], [2.177, 1.953, 5.08], [0.974, 6.159, 10.951], [8.712, 1.345, 7.788], [6.963, 9.565, 10.936], [7.343, 9.203, 6.727], [6.665, 4.953, 6.187], [5.487, 1.642, 13.022], [1.139, 9.95, 5.6], [8.118, 4.004, 12.456], [4.006, 5.396, 9.362], [8.544, 0.18, 8.911], [5.803, 9.532, 7.119], [6.145, 2.661, 7.658], [0.892, 7.412, 6.339], [7.179, 6.339, 8.346], [10.364, 2.151, 11.758], [1.211, 4.093, 9.108], [0.348, 0.872, 10.93], [2.012, 0.276, 8.575], [4.918, 3.121, 5.342], [3.32, 4.948, 10.764], [10.025, 1.533, 5.498], [1.679, 0.963, 9.981], [10.458, 5.26, 15.721], [5.081, 4.242, 9.15], [3.613, 2.255, 5.853], [4.852, 6.756, 9.563], [8.121, 9.384, 12.051], [2.019, 9.729, 23.071], [9.025, 8.057, 24.201], [0.286, 5.621, 22.593], [7.286, 6.229, 20.576], [9.063, 2.698, 22.007], [5.403, 9.916, 16.997], [9.034, 4.631, 23.098], [2.276, 0.268, 15.553], [5.477, 7.825, 20.364], [7.276, 6.812, 24.329], [9.108, 9.823, 19.205], [7.149, 1.086, 21.793], [5.523, 1.665, 23.775], [6.164, 8.025, 16.679], [7.274, 8.86, 20.7], [5.63, 1.681, 19.922], [1.643, 2.241, 19.899], [3.329, 0.473, 11.947], [3.766, 0.33, 23.608], [7.267, 0.329, 23.62], [5.522, 8.066, 24.194], [3.83, 8.942, 20.815], [6.916, 5.816, 17.438], [2.164, 4.558, 18.831], [0.221, 9.091, 20.878], [3.777, 9.252, 24.911], [0.936, 9.488, 16.542], [9.026, 1.661, 23.791], [0.221, 0.484, 19.85], [5.847, 2.607, 17.897], [3.902, 0.302, 19.775], [3.786, 5.624, 22.591], [9.715, 4.302, 19.274], [2.024, 1.665, 23.773], [3.71, 6.368, 20.733], [2.014, 7.158, 22.394], [7.784, 4.936, 18.959], [3.723, 1.206, 21.692], [7.334, 3.665, 21.555], [0.786, 1.531, 15.123], [2.012, 2.734, 21.954], [5.536, 4.638, 23.088], [3.736, 1.456, 15.008], [0.264, 0.327, 23.618], [5.516, 7.157, 22.389], [3.775, 6.81, 24.332], [8.808, 6.987, 18.478], [0.271, 9.247, 24.92], [2.142, 3.228, 13.082], [7.406, 0.275, 19.843], [7.265, 9.25, 24.92], [3.808, 3.777, 21.275], [2.035, 4.635, 23.09], [0.276, 6.806, 24.338], [5.485, 9.574, 19.104], [7.29, 5.622, 22.591], [0.277, 3.71, 21.648], [5.933, 5.906, 15.051], [5.993, 0.098, 15.205], [5.524, 9.73, 23.059], [0.159, 2.759, 13.67], [4.86, 6.731, 18.664], [4.027, 4.944, 19.351], [9.122, 7.871, 20.345], [5.594, 2.666, 21.884], [2.021, 8.061, 24.2], [2.049, 10.107, 19.453], [4.573, 4.386, 17.306], [0.374, 1.181, 21.81], [9.028, 7.154, 22.393], [9.019, 9.725, 23.074], [1.905, 8.077, 20.543], [5.875, 4.105, 19.409], [1.939, 7.915, 16.827], [7.696, 3.262, 17.721], [9.107, 0.892, 16.407], [5.066, 6.146, 16.651], [9.206, 8.739, 13.455], [1.913, 7.506, 18.586], [0.688, 6.687, 16.032], [0.668, 3.466, 18.574], [8.866, 5.583, 15.908], [0.105, 1.593, 17.975], [7.001, 0.738, 17.766], [0.453, 4.104, 16.765], [2.405, 8.357, 11.676], [6.009, 2.636, 15.553], [3.394, 6.8, 16.138], [3.296, 4.576, 12.623], [3.475, 9.335, 16.63], [7.297, 4.228, 14.464], [4.944, 4.314, 13.251], [5.57, 9.985, 11.577], [8.041, 7.394, 16.653], [4.301, 1.073, 17.824], [9.478, 10.179, 14.465], [8.239, 7.679, 14.572], [0.284, 6.549, 20.699], [8.952, 1.674, 20.188]]}, "structure_after_r2SCAN": {"cell_angstrom": [10.5, 10.5, 30.0], "elements": "Si O Si O O O O Si Si Si O Si Si O O O O O Si O O O Si Si O O Si O O Si Si O Si O O O O O Si O O Si O O O O O Si Si O O O O Si Si O O O O O O Si Si O O O O Si O Si O O O Hf Hf O Hf Hf O Hf Hf O O O O O O O O O Hf Hf Hf O O O O O O O Hf Hf Hf Hf O O O O Hf O O O Hf O O Hf O O O O O Hf O O O O O Hf O O O O Hf O Hf Hf Hf Hf O O O O O Hf O Nb O Th Nb Nb O O Nb O O O O O O O Nb O Th O O Nb O O O O O", "tags": "111110010000110110011101010101100001001110000101001011000001110010111011222111211211211111222111121211121212111112122212112122121112111112111221111111111111111111111111111", "positions_angstrom": [[6.473, 6.735, 9.728], [0.162, 7.74, 12.857], [0.316, 5.345, 9.74], [0.712, 10.35, 12.07], [7.225, 0.299, 9.818], [4.228, 0.771, 6.027], [3.615, 0.023, 8.382], [1.492, 7.18, 12.127], [8.544, 1.323, 6.143], [1.654, 8.799, 6.647], [7.317, 7.693, 6.124], [6.32, 3.353, 6.179], [7.998, 4.397, 10.914], [7.316, 3.216, 10.024], [10.498, 6.438, 8.568], [7.014, 5.711, 10.861], [-0.145, 4.91, 14.093], [3.289, 8.769, 6.478], [4.272, 9.977, 6.997], [6.861, 8.219, 10.148], [8.292, 9.376, 16.572], [8.744, 2.652, 14.751], [1.027, 1.058, 5.858], [5.911, 2.924, 9.266], [3.034, 5.487, 8.044], [5.022, 1.91, 10.224], [7.544, 6.204, 6.767], [2.432, 6.313, 13.133], [8.376, 9.32, 8.007], [4.806, 1.015, 11.584], [5.155, 1.722, 14.464], [3.107, 3.1, 7.153], [0.102, 6.146, 6.989], [7.594, 2.522, 5.594], [7.888, 10.376, 5.727], [2.297, 9.813, 14.031], [9.104, 5.886, 6.46], [1.35, 9.315, 8.189], [2.257, 9.919, 12.426], [9.774, 0.157, 9.917], [9.435, 4.747, 10.278], [2.081, 4.222, 7.688], [1.308, 1.248, 7.464], [0.946, 4.78, 6.681], [2.177, 1.953, 5.08], [1.028, 6.216, 10.91], [8.712, 1.345, 7.788], [6.892, 9.621, 10.886], [7.343, 9.203, 6.727], [6.665, 4.953, 6.187], [5.443, 1.821, 12.852], [1.139, 9.95, 5.6], [8.188, 4.023, 12.466], [4.022, 5.419, 9.345], [8.544, 0.18, 8.911], [5.803, 9.532, 7.119], [6.145, 2.661, 7.658], [0.892, 7.412, 6.339], [7.179, 6.339, 8.346], [10.277, 2.198, 11.652], [1.211, 4.101, 9.107], [0.317, 0.908, 10.892], [2.012, 0.276, 8.575], [4.918, 3.121, 5.342], [3.339, 4.963, 10.737], [10.025, 1.533, 5.498], [1.658, 0.988, 9.962], [10.386, 5.568, 15.568], [5.127, 4.302, 9.112], [3.613, 2.255, 5.853], [4.854, 6.785, 9.552], [8.061, 9.501, 11.991], [1.928, 10.127, 22.844], [8.934, 8.456, 23.974], [0.195, 6.019, 22.366], [7.142, 6.612, 20.348], [8.983, 3.088, 21.78], [5.336, 10.182, 16.825], [8.944, 5.029, 22.871], [2.217, 0.632, 15.487], [5.394, 8.177, 20.133], [7.185, 7.21, 24.102], [9.05, 10.254, 18.889], [7.065, 1.49, 21.567], [5.432, 2.063, 23.548], [5.98, 8.3, 16.428], [7.225, 9.243, 20.468], [5.53, 2.011, 19.7], [1.593, 2.593, 19.708], [3.281, 0.574, 11.924], [3.675, 0.728, 23.381], [7.176, 0.727, 23.392], [5.432, 8.464, 23.967], [3.75, 9.315, 20.618], [6.751, 6.199, 17.336], [2.049, 4.95, 18.721], [0.11, 9.474, 20.651], [3.687, 9.65, 24.684], [0.784, 9.86, 16.453], [8.935, 2.059, 23.564], [0.155, 0.865, 19.652], [5.7, 2.928, 17.685], [3.81, 0.648, 19.577], [3.695, 6.022, 22.364], [9.59, 4.623, 19.036], [1.934, 2.063, 23.546], [3.629, 6.763, 20.514], [1.923, 7.557, 22.167], [7.656, 5.243, 18.782], [3.638, 1.59, 21.472], [7.261, 4.067, 21.295], [0.676, 1.779, 14.956], [1.928, 3.136, 21.744], [5.445, 5.036, 22.861], [3.585, 1.803, 14.748], [0.174, 0.725, 23.391], [5.425, 7.556, 22.162], [3.684, 7.208, 24.105], [8.72, 7.316, 18.278], [0.18, 9.645, 24.692], [1.926, 3.406, 12.992], [7.325, 0.644, 19.618], [7.174, 9.648, 24.693], [3.712, 4.167, 21.069], [1.944, 5.033, 22.863], [0.185, 7.205, 24.111], [5.413, 9.912, 18.916], [7.2, 6.02, 22.364], [0.192, 4.106, 21.41], [5.934, 6.148, 14.923], [5.788, 0.339, 15.017], [5.434, 10.128, 22.832], [-0.047, 2.978, 13.516], [4.705, 7.097, 18.425], [3.928, 5.316, 19.143], [9.046, 8.24, 20.109], [5.511, 3.06, 21.633], [1.931, 8.459, 23.973], [1.962, 10.442, 19.268], [4.441, 4.716, 17.115], [0.273, 1.58, 21.596], [8.938, 7.552, 22.166], [8.928, 10.123, 22.847], [1.822, 8.467, 20.314], [5.743, 4.417, 19.24], [1.817, 8.271, 16.62], [7.501, 3.678, 17.437], [9.13, 1.004, 16.309], [4.914, 6.479, 16.42], [9.214, 8.886, 13.334], [1.792, 7.837, 18.369], [0.577, 7.028, 15.788], [0.596, 3.832, 18.388], [8.801, 5.805, 15.918], [0.11, 1.955, 17.794], [6.889, 1.086, 17.564], [0.512, 4.449, 16.577], [2.413, 8.467, 11.698], [5.855, 2.865, 15.419], [3.267, 7.151, 15.896], [3.207, 4.659, 12.599], [3.362, 9.648, 16.539], [7.303, 4.391, 14.51], [4.817, 4.4, 13.3], [5.499, 10.052, 11.516], [7.882, 7.618, 16.473], [4.157, 1.385, 17.598], [9.466, 10.328, 14.336], [8.231, 7.826, 14.444], [0.186, 6.93, 20.478], [8.867, 2.052, 19.965]]}, "run_times": ["melt and quench of 2 cells with the learned potential PET-MAD, 64 runs (171 atoms): 2,318 to 5,538 s each on 4 vCPUs (AMD EPYC, Intel Xeon).", "r²SCAN relaxation, 128 runs (171 atoms): 137 to 704 s each on 16 vCPUs (AMD EPYC, Intel Xeon).", "HSE06 single point, 4 runs (171 atoms): 494 to 1,164 s each on 16 vCPUs (AMD EPYC, Intel Xeon)."]}